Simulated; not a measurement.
{"material": "amorphous SiO₂/largely crystalline HfO₂ with an oxide layer of 75% Ge and 25% Pa", "family": "dipole layers between amorphous silica and largely crystalline hafnia", "design": {"dopant": "Pa", "codopant": "Ge", "share": 75}, "added_cations_1e14_per_cm2": {"Ge": 5.44, "Pa": 1.81}, "method": "Learned potentials made this structure. NEP89 quenched the two films, and PET-MAD relaxed them, and then, with every mass set to 25 u, melted the middle of the stack at 5000 K, held it at 3200 K for 4.5 ps, cooled it to 1400 K in 9 ps and then to 100 K, and relaxed it. r²SCAN at 500 eV (PAW, Γ point, dipole correction) then relaxed it for up to 12 steps, towards 0.12 eV/Å. Atoms tagged 0 stayed where the potentials put them, and those tagged 2 moved as one body. The undoped stacks' and crystalline oxides' values were calculated beforehand in the DFT code, with the same PAW files. A threshold shift is the vacuum step of a blank, which is the same stack with a layer of HfO₂, less this stack's.", "check_against_measurements": "This method missed its check: for six elements, differences between mean shifts were 0.32 V off, where 0.25 was allowed and predicting no change gives 0.44. That supports a large change's direction, and not its size. The other quantities are unchecked. No measured shift was compared for Ge. No measured shift was compared for Pa.", "limits": "There is no silicon channel, gate metal or fixed charge, and the layer was put at the interface by hand. The potentials have no explicit long-range electrostatics. PET-MAD's energies favour large dipoles more than r²SCAN's do, so it probably exaggerates differences between layers. The slab's free faces can set its gap. The melt's height is fixed by an assumed volume for each oxide, which the added thickness mostly repeats.", "note": "This is one small glass. Its step scatters from glass to glass by 0.6 to 1.2 V, depending on the layer, so only the mean of many is a prediction. A state's shares are as the DFT code divides it among the atoms, and another division would give other shares.", "zero_of_the_shifts": "The blank only adds HfO₂ to HfO₂, which should shift nothing, yet its vacuum step lies 0.26 ± 0.05 V from that of the stack with no layer, for an unknown cause. So the zero of these shifts is unsure by about that much, and those from the blank were mostly more negative than the measured ones. This layer's mean shift is negative from the blank and positive from the stack with no layer, so the calculation doesn't show which way it moves a threshold.", "threshold_shift_of_all_cells_V": {"mean": -0.126, "standard_error": 0.066, "cells": 125, "mean_from_the_stack_with_no_layer": 0.135}, "r2SCAN": {"vacuum_step_hafnia_less_silica_eV": -1.067, "slab_gap_eV": 3.048, "highest_filled_state_shares": {"O": 0.84, "Si": 0.01, "Hf": 0.01, "Ge": 0.0, "Pa": 0.13}, "lowest_empty_state_shares": {"O": 0.11, "Si": 0.0, "Hf": 0.0, "Ge": 0.01, "Pa": 0.88}, "threshold_shift_V": -0.878, "largest_force_left_eV_per_angstrom": 0.082, "dopants": {"Ge": {"effective_coordination_number": 3.96, "oxygen_bond_angstrom": 1.757, "share_of_its_oxygens_on_Si": 0.41, "share_of_its_oxygens_on_Hf": 0.45}, "Pa": {"effective_coordination_number": 5.28, "oxygen_bond_angstrom": 2.184, "share_of_its_oxygens_on_Si": 0.23, "share_of_its_oxygens_on_Hf": 0.77}}, "Si_O_Si_bridges": 42, "oxygens_on_one_Si": 12, "O_O_bonds": 0}, "structure_from_the_learned_potentials": {"cell_angstrom": [10.5, 10.5, 30.0], "elements": "O O O O O Si Si O Si Si Si Si O O O O O O Si O O O Si O Si Si O Si Si O O O O O O Si O O O O Si O O O O Si Si Si O O O Si Si Si O O O O O O O Si O O O Si O O Si Si O O Hf Hf O Hf Hf O Hf O O O O O Hf O O O O Hf O O Hf Hf Hf Hf Hf O Hf O O Hf Hf O O O O O O O O Hf O O Hf O Hf O O O O O Hf O O Hf O O O O O Hf O O O O Hf O Hf O O O Hf O Ge O Ge O Pa O Ge Pa Ge O O O Ge O Ge O O O O O O O O O O", "tags": "1110001010101101001111000100110001011100111010110101001111011100011100002121211222111211111221211111222121112222222222212111111221222111211212221111111111111111111111111", "positions_angstrom": [[9.88, 9.456, 10.543], [1.471, 7.695, 10.32], [8.356, 8.128, 12.33], [3.056, 2.138, 5.607], [9.836, 2.84, 7.899], [6.588, 8.017, 8.856], [1.0, 7.48, 14.221], [6.633, 6.939, 7.652], [2.898, 8.222, 9.7], [5.746, 5.693, 7.164], [6.273, 2.844, 13.759], [9.728, 3.36, 6.345], [0.448, 8.34, 12.902], [6.351, 9.827, 11.738], [7.892, 8.933, 8.702], [4.207, 0.535, 11.133], [4.562, 0.267, 6.774], [6.863, 2.815, 7.84], [6.506, 5.98, 13.734], [0.069, 2.518, 12.389], [9.376, 6.633, 10.539], [6.751, 7.29, 10.288], [1.737, 2.535, 6.44], [1.404, 1.349, 7.516], [3.181, 6.99, 7.02], [0.157, 7.006, 9.581], [0.522, 5.616, 8.849], [4.098, 9.515, 7.641], [10.499, 9.613, 12.028], [3.98, 8.446, 10.894], [2.936, 9.624, 8.792], [5.341, 8.984, 8.53], [10.031, 4.957, 6.47], [1.203, 0.211, 12.0], [1.696, 6.51, 6.618], [1.21, 1.773, 11.46], [5.091, 6.81, 13.565], [2.602, 7.656, 14.228], [3.284, 7.019, 8.654], [5.412, 4.876, 8.525], [4.71, 9.64, 11.74], [0.605, 1.742, 9.971], [6.232, 4.421, 14.091], [1.871, 3.975, 7.209], [5.182, 2.829, 10.166], [6.883, 3.196, 6.245], [1.235, 4.641, 15.301], [4.29, 2.135, 11.345], [3.531, 8.483, 6.518], [10.353, 3.787, 15.53], [0.426, 2.668, 5.484], [4.162, 8.015, 14.172], [5.512, 3.273, 8.64], [0.095, 1.511, 8.472], [10.278, 8.134, 8.445], [9.163, 0.025, 12.676], [5.115, 2.515, 12.674], [0.762, 5.876, 14.313], [6.562, 4.777, 6.115], [10.04, 1.197, 14.891], [5.698, 1.673, 20.555], [9.384, 9.382, 8.988], [9.449, 0.382, 8.374], [4.343, 6.039, 6.44], [8.344, 2.953, 5.637], [7.966, 6.926, 11.318], [7.327, 5.82, 12.303], [7.353, 6.795, 14.83], [0.892, 5.282, 7.31], [4.426, 1.811, 6.398], [4.299, 2.592, 7.821], [5.72, 2.302, 5.55], [7.381, 1.84, 24.085], [0.34, 3.276, 20.422], [2.128, 0.696, 24.505], [0.48, 8.386, 20.328], [3.88, 1.846, 24.085], [5.605, 9.292, 20.792], [9.088, 0.259, 19.037], [2.125, 5.95, 24.513], [0.377, 3.1, 22.506], [9.128, 8.39, 24.454], [6.991, 6.446, 19.806], [2.217, 9.493, 20.902], [3.793, 2.792, 20.33], [5.632, 0.696, 24.508], [7.479, 4.214, 18.722], [3.629, 4.092, 18.725], [5.561, 4.169, 20.645], [7.387, 2.884, 20.285], [10.391, 1.637, 17.76], [0.375, 5.625, 22.698], [3.875, 7.1, 24.083], [1.95, 0.754, 18.248], [9.128, 9.757, 22.976], [5.626, 5.285, 18.785], [7.511, 8.196, 20.474], [4.206, 6.472, 19.589], [8.927, 5.672, 19.104], [5.152, 4.914, 16.775], [9.125, 5.948, 24.516], [0.377, 1.843, 24.086], [5.629, 9.761, 22.98], [6.275, 10.434, 16.94], [5.627, 5.952, 24.512], [2.522, 1.938, 16.736], [9.331, 9.536, 17.17], [2.181, 4.262, 20.897], [7.38, 0.375, 22.688], [5.627, 3.138, 24.46], [9.129, 3.134, 24.468], [2.127, 9.764, 22.976], [2.124, 8.391, 24.448], [0.377, 8.351, 22.496], [7.378, 7.097, 24.085], [0.377, 0.378, 22.69], [9.127, 4.507, 22.993], [7.387, 3.098, 22.507], [5.624, 8.392, 24.454], [5.892, 7.231, 17.573], [3.878, 8.352, 22.496], [1.732, 1.997, 19.904], [2.196, 5.725, 18.764], [1.97, 7.038, 20.362], [2.494, 3.875, 14.631], [5.648, 0.278, 19.032], [9.318, 7.132, 20.438], [7.382, 8.347, 22.498], [3.877, 5.624, 22.7], [7.436, 1.443, 18.703], [3.881, 0.378, 22.692], [5.628, 4.512, 22.99], [2.13, 3.137, 24.46], [0.487, 10.032, 19.135], [9.281, 1.87, 20.334], [5.744, 2.08, 15.095], [0.376, 7.099, 24.082], [7.428, 9.389, 18.905], [3.734, 8.231, 20.426], [9.126, 0.691, 24.506], [9.11, 9.617, 20.836], [7.38, 5.624, 22.699], [2.125, 4.51, 22.989], [3.88, 3.1, 22.503], [9.377, 1.726, 13.392], [3.743, 1.01, 19.184], [6.624, 1.633, 16.65], [2.676, 2.487, 11.468], [7.531, 8.271, 16.426], [0.146, 8.08, 15.448], [7.569, 9.526, 12.954], [3.829, 3.451, 16.369], [0.43, 8.691, 17.08], [4.235, 9.14, 18.577], [4.689, 8.474, 15.632], [7.75, 2.325, 13.235], [9.82, 2.303, 16.267], [8.487, 6.776, 17.439], [4.306, 7.954, 17.266], [5.33, 2.264, 17.67], [1.836, 4.873, 16.804], [1.835, 9.696, 16.951], [8.079, 2.506, 16.25], [7.345, 9.688, 14.615], [2.897, 7.013, 17.354], [0.287, 4.757, 19.01], [8.986, 4.353, 20.873], [0.46, 7.461, 18.354], [4.329, 9.353, 13.268]]}, "structure_after_r2SCAN": {"cell_angstrom": [10.5, 10.5, 30.0], "elements": "O O O O O Si Si O Si Si Si Si O O O O O O Si O O O Si O Si Si O Si Si O O O O O O Si O O O O Si O O O O Si Si Si O O O Si Si Si O O O O O O O Si O O O Si O O Si Si O O Hf Hf O Hf Hf O Hf O O O O O Hf O O O O Hf O O Hf Hf Hf Hf Hf O Hf O O Hf Hf O O O O O O O O Hf O O Hf O Hf O O O O O Hf O O Hf O O O O O Hf O O O O Hf O Hf O O O Hf O Ge O Ge O Pa O Ge Pa Ge O O O Ge O Ge O O O O O O O O O O", "tags": "1110001010101101001111000100110001011100111010110101001111011100011100002121211222111211111221211111222121112222222222212111111221222111211212221111111111111111111111111", "positions_angstrom": [[9.9, 9.517, 10.529], [1.47, 7.683, 10.32], [8.336, 8.261, 12.274], [3.056, 2.138, 5.607], [9.836, 2.84, 7.899], [6.588, 8.017, 8.856], [0.931, 7.656, 14.223], [6.633, 6.939, 7.652], [2.886, 8.222, 9.701], [5.746, 5.693, 7.164], [6.184, 3.005, 13.749], [9.728, 3.36, 6.345], [0.39, 8.48, 12.895], [6.292, 9.872, 11.674], [7.892, 8.933, 8.702], [4.156, 0.612, 11.077], [4.562, 0.267, 6.774], [6.863, 2.815, 7.84], [6.429, 6.15, 13.769], [0.003, 2.642, 12.345], [9.364, 6.666, 10.56], [6.739, 7.294, 10.287], [1.737, 2.535, 6.44], [1.404, 1.349, 7.516], [3.181, 6.99, 7.02], [0.15, 7.006, 9.595], [0.522, 5.616, 8.849], [4.098, 9.515, 7.641], [10.445, 9.746, 12.026], [3.956, 8.485, 10.891], [2.936, 9.624, 8.792], [5.341, 8.984, 8.53], [10.031, 4.957, 6.47], [1.154, 0.332, 12.026], [1.696, 6.51, 6.618], [1.166, 1.877, 11.459], [5.017, 6.983, 13.532], [2.538, 7.797, 14.223], [3.284, 7.019, 8.654], [5.412, 4.876, 8.525], [4.652, 9.723, 11.699], [0.589, 1.792, 9.961], [6.1, 4.586, 14.065], [1.871, 3.975, 7.209], [5.18, 2.861, 10.165], [6.883, 3.196, 6.245], [1.135, 4.836, 15.264], [4.244, 2.206, 11.333], [3.531, 8.483, 6.518], [10.258, 3.966, 15.459], [0.426, 2.668, 5.484], [4.088, 8.184, 14.148], [5.512, 3.273, 8.64], [0.095, 1.511, 8.472], [10.275, 8.134, 8.457], [9.089, 0.168, 12.614], [5.048, 2.599, 12.667], [0.65, 6.063, 14.285], [6.562, 4.777, 6.115], [9.935, 1.358, 14.857], [5.587, 1.957, 20.522], [9.383, 9.387, 8.992], [9.449, 0.382, 8.374], [4.343, 6.039, 6.44], [8.344, 2.953, 5.637], [7.955, 6.996, 11.339], [7.32, 5.952, 12.382], [7.2, 7.004, 14.888], [0.892, 5.282, 7.31], [4.426, 1.811, 6.398], [4.299, 2.592, 7.821], [5.72, 2.302, 5.55], [7.226, 2.14, 24.06], [0.189, 3.568, 20.399], [1.973, 0.997, 24.479], [0.327, 8.661, 20.308], [3.725, 2.147, 24.059], [5.452, 9.587, 20.756], [8.947, 0.527, 19.002], [1.97, 6.25, 24.487], [0.222, 3.4, 22.48], [8.973, 8.69, 24.428], [6.842, 6.726, 19.796], [2.069, 9.784, 20.869], [3.649, 3.091, 20.314], [5.478, 0.996, 24.482], [7.333, 4.501, 18.694], [3.5, 4.354, 18.683], [5.405, 4.458, 20.613], [7.25, 3.176, 20.251], [10.263, 1.871, 17.728], [0.22, 5.926, 22.672], [3.721, 7.4, 24.057], [1.833, 1.005, 18.265], [8.974, 10.058, 22.95], [5.478, 5.582, 18.753], [7.355, 8.484, 20.449], [4.047, 6.762, 19.557], [8.781, 5.966, 19.088], [5.013, 5.162, 16.758], [8.971, 6.248, 24.49], [0.222, 2.143, 24.06], [5.474, 10.061, 22.954], [6.182, 10.653, 16.893], [5.473, 6.252, 24.486], [2.397, 2.214, 16.787], [9.198, 9.768, 17.123], [2.036, 4.566, 20.853], [7.225, 0.675, 22.662], [5.472, 3.439, 24.434], [8.974, 3.435, 24.442], [1.972, 10.064, 22.95], [1.97, 8.692, 24.423], [0.222, 8.652, 22.47], [7.224, 7.397, 24.059], [0.222, 0.678, 22.664], [8.972, 4.807, 22.967], [7.232, 3.398, 22.481], [5.469, 8.693, 24.429], [5.727, 7.528, 17.586], [3.724, 8.652, 22.47], [1.573, 2.291, 19.876], [2.046, 5.987, 18.747], [1.828, 7.326, 20.336], [2.415, 4.09, 14.612], [5.491, 0.563, 19.011], [9.16, 7.428, 20.415], [7.228, 8.647, 22.472], [3.722, 5.925, 22.674], [7.299, 1.717, 18.642], [3.726, 0.678, 22.666], [5.473, 4.813, 22.964], [1.975, 3.438, 24.434], [0.334, 10.294, 19.117], [9.134, 2.165, 20.273], [5.648, 2.292, 15.104], [0.221, 7.399, 24.056], [7.297, 9.65, 18.858], [3.575, 8.519, 20.407], [8.972, 0.992, 24.48], [8.946, 9.914, 20.809], [7.225, 5.924, 22.673], [1.97, 4.811, 22.963], [3.725, 3.4, 22.477], [9.289, 1.873, 13.344], [3.605, 1.287, 19.236], [6.528, 1.872, 16.66], [2.638, 2.579, 11.448], [7.365, 8.556, 16.456], [0.092, 8.275, 15.443], [7.514, 9.639, 12.896], [3.711, 3.687, 16.362], [0.309, 8.94, 17.055], [4.051, 9.438, 18.533], [4.6, 8.679, 15.606], [7.664, 2.492, 13.204], [9.72, 2.494, 16.21], [8.347, 7.09, 17.438], [4.137, 8.224, 17.246], [5.19, 2.466, 17.647], [1.732, 5.091, 16.766], [1.699, 9.963, 16.945], [7.983, 2.711, 16.186], [7.281, 9.833, 14.547], [2.739, 7.275, 17.325], [0.135, 5.044, 18.981], [8.837, 4.646, 20.846], [0.328, 7.726, 18.345], [4.246, 9.513, 13.232]]}, "run_times": ["melt and quench of 2 cells with the learned potential PET-MAD, 64 runs (169 atoms): 3,075 to 6,263 s each on 4 vCPUs (AMD EPYC, Intel Xeon).", "r²SCAN relaxation, 128 runs (169 atoms): 196 to 2,552 s each on 16 vCPUs (AMD EPYC, Intel Xeon).", "HSE06 single point, 4 runs (169 atoms): 433 to 587 s each on 16 vCPUs (AMD EPYC)."]}